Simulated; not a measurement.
{"formula": "Li2HgS2", "space_group": "C2/m", "property": "orbital make-up of the electronic states", "method": {"name": "r²SCAN, with Löwdin's projections of the states", "program": "our DFT code", "known_error": "In our tests on 61 crystals, our DFT code and VASP agreed within 0.05 eV on a centre and 1 point on a share nine times in ten, but another choice of orbitals often changes a share by 10 to 60% of itself, and typically moves a centre by 0.1 eV, or by 0.3 for an early metal's d and 0.7 for a metal's p."}, "notes": ["Our DFT code projects the states on free atoms' orbitals, made orthogonal by Löwdin's method, and our own script averages over energy, so counts and shares are approximate.", "A shell's centre is the mean energy of the middle 80% of its filled states, over all its element's atoms, and its marks are the means around their 10% and 90% points. Its count includes its share of the bonds, so a formally empty shell has one too.", "Energies are from the valence-band top, and states are counted down to −17 eV. A shell may have gaps between its marks, so its centre is a mean and needn't be a level. Weight in a distant band can pull a mark far out, and the centre too.", "The shares of the highest filled and the lowest empty state are means over any states that are degenerate with them. Those within 0.3 eV can differ, since a flatter band nearby can outweigh that state.", "These states are calculated without spin–orbit coupling, which would split Hg 5d.", "The remaining notes are on the crystal's structure and ground state.", "The gap in r²SCAN is typically 20 to 30% too narrow, by our tests."], "caution": "Some of these results are doubtful; see the notes after them.", "structure": {"cell": {"a": 13.835, "b": 4.331, "c": 9.503, "beta": 127.26}, "sites": [["Li", "4i", 0.0477, 0, 0.1895], ["Li", "4i", 0.3364, 0, 0.0436], ["Hg", "4i", 0.3244, 0, 0.3909], ["S", "4i", 0.1768, 0, 0.0836], ["S", "4i", 0.451, 0, 0.6959]], "relaxed_in": "r²SCAN", "starting_structure": "a calculated one from the Alexandria database"}, "values": {"filled_shells": {"Hg 5d": {"electrons_per_atom": 9.9, "centre_eV": -6.33, "lower_mark_eV": -6.7, "upper_mark_eV": -5.7}, "S 3p": {"electrons_per_atom": 5.2, "centre_eV": -1.5, "lower_mark_eV": -3.8, "upper_mark_eV": -0.3}}, "shares_within_0.3_eV_of_the_valence_band_top_percent": {"S 3p": 94, "Hg 5d": 3, "the rest": 3}, "shares_within_0.3_eV_of_the_conduction_band_bottom_percent": {"S 3p": 32, "Hg 5d": 6, "the rest": 63}, "shares_of_the_highest_filled_state_percent": {"S 3p": 92, "Hg 5d": 4, "the rest": 4}, "shares_of_the_lowest_empty_state_percent": {"S 3p": 28, "Hg 5d": 6, "the rest": 66}}, "ground_state": {"method": "r²SCAN", "program": "our DFT code", "energy_above_hull_meV_per_atom": 41, "magnetic_order": "none"}, "notes_on_the_results": {"notes": ["The rest of the states lies in shells that aren't named, such as most elements' outer s, or in no orbital, as between the atoms. At the conduction-band bottom it is so large that the named shells are a poor description. Most metals' empty p shells aren't projected on, so their neighbours' counts and shares take in part of that weight.", "The remaining notes are on the crystal's structure and ground state.", "Learned potentials relaxed some other structures of this formula and put them higher, and DFT didn't calculate them, so one may still be lower."]}, "run_times": {"this_property": ["Our DFT code, r²SCAN single point with density of states (10 atoms, 7×7×7 k-mesh, 14×14×14 k-mesh for the density of states): 84 s on 16 vCPUs (Intel Xeon)."]}}